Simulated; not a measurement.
{"subject": "Segregation of S in place of Al to the coincidence interface of NiAl(110) with Ta-terminated WC-type TaN(0001)", "series": ["Guests in place of Al at the coincidence interface of NiAl(110) with Ta-terminated WC-type TaN(0001), in which the guest changes", "S in place of Al at the interfaces of NiAl (CsCl type), in which the other material or the faces that meet changes"], "method": "Plane-wave PAW r²SCAN, at a cutoff of 510 eV, with no spin–orbit coupling, zero-point energy or entropy. The periodic cell has 296 sites and one guest for every 1.51 nm² of the interface, 11.8 Å from its images. Its size is fixed, and its second interface, whose atoms are held, is 12.5 Å away across the NiAl. The learned potential PET-MAD proposed forms at the interface from 102 starts. r²SCAN relaxed 6 of those forms, mostly the likeliest to be lowest. The perfect crystal, in a cell of 128 sites, was searched likewise. Throughout, the perfect crystal included, the guest replaces one Al atom. It may prefer another sort of site, which isn't compared here. A guest beside a vacancy wasn't tried, and a large one may lie lower there. Nor was it tried on the sites of the TaN or inside that, where it may lie lower. Relaxations ran to 0.015 eV/Å, looser than the program's default, on 3 k-points with a Gaussian smearing of 0.25 eV. Each energy is a single point on 17 k-points, at a smearing of 0.15 eV, with a search for lower electronic states, extrapolated to no smearing. In those the program solves a few k-points and interpolates to the rest, which isn't its default, and the search's trials take a coarser mesh. The other cells' meshes are about as dense. The other methods are such single points on r²SCAN's lowest structures, scaled to their own volume of NiAl: PBEsol (480 eV, lengths × 0.9993) and RPBE (480 eV, lengths × 1.0186). Neighbours are an element's atoms up to 1.25 times as far as its nearest. A Bader charge is left out where the program warned that the basins are ill-defined. A segregation energy is a form's energy less that of the guest's lowest form in the perfect crystal, so a negative one means that the interface binds it. Whether the guest would dissolve or precipitate isn't tested.", "known_errors": "In our tests on 6 cases at interfaces, twice the area moved the lowest segregation energy by 0.04 eV on average (8% of the mean size, and at most 0.11 eV), and the change in the work of separation by 0.07 eV on average (8% of the mean size, and at most 0.18 eV). Harder searches on other potentials found a form over 0.05 eV lower, in the bulk or at the interface, in none of 20 random cases, and on the faces in 4 of 20. None of those tests had a compound wire or SiO2. ", "lab_check": "Too few measurements could be compared to pass or fail our segregation energies at interfaces. Against the only one, a loosely measured enthalpy at Al's interface with Al₂O₃, r²SCAN bound the guest too weakly, by 57% of the measured size.", "clean_interface": {"method": "r²SCAN", "surface_cells_of_wire_and_partner": [13, 20], "angle_between_their_shortest_lattice_vectors_deg": 16.1, "wire_strain_percent": 0, "partner_principal_strains_percent": [1.5, -0.6], "wire_thickness_A": 12.5, "partner_thickness_A": 11.0, "wire_atoms_in_a_full_layer": 26, "wire_atoms_added_at_the_interface": 0, "wires_outer_layers": [{"atoms": 26, "spacing_from_the_partners_first_layer_A": 2.31}], "pairs_across_the_interface": {"Al-N": {"shortest_A": 3.79}, "Al-Ta": {"shortest_A": 2.63, "within_3.49_A": {"pairs_per_nm2": 24.5, "mean_A": 2.92}}, "Ni-N": {"shortest_A": 3.62}, "Ni-Ta": {"shortest_A": 2.47, "within_3.53_A": {"pairs_per_nm2": 26.5, "mean_A": 2.9}}}, "work_of_separation_J_m2": 4.13, "work_of_parting_one_layer_within_the_wire_J_m2": 3.11, "found_by": "learned potentials' searches over translations and the number of the wire's formula units, with the lowest forms relaxed in r²SCAN. The orientation and termination were chosen, and the interface was kept sharp."}, "in_the_perfect_crystal": [{"form": "in place of Al", "r²SCAN": {"site_without_the_guest": {"neighbours": "8 Ni at a mean 2.48 Å and 6 Al at a mean 2.86 Å", "Voronoi_volume_A3": 11.7}, "guest_to_neighbours_A": {"Ni": [2.27, 2.28, 2.42, 2.43, 2.45, 2.46, 2.71, 2.74], "Al": [2.77, 2.78, 2.91, 2.95, 3.06, 3.07]}, "guest_Voronoi_volume_A3": 11.6, "largest_move_of_the_host_A": 0.08, "guest_Bader_charge_e": -0.79}}], "at_the_interface": [{"form": "in place of Al, 1.5 Å from the plane (the tightest site)", "such_places_per_nm2": 0.66, "r²SCAN": {"site_without_the_guest": {"neighbours": "6 Ni at a mean 2.37 Å, 1 Ta at a mean 2.63 Å and 4 Al at a mean 2.77 Å", "Voronoi_volume_A3": 11.6}, "guest_to_neighbours_A": {"Ni": [2.17, 2.19, 2.25, 2.27, 2.28, 2.35], "Ta": [2.5], "Al": [2.73, 2.77, 2.98, 3.05]}, "guest_Voronoi_volume_A3": 10.5, "largest_move_of_the_host_A": 0.22, "guest_Bader_charge_e": -0.98, "segregation_energy_eV": -2.09}}, {"form": "in place of Al, 0.5 Å from the plane", "such_places_per_nm2": 0.66, "r²SCAN": {"site_without_the_guest": {"neighbours": "6 Ni at a mean 2.49 Å, 4 Al at a mean 2.79 Å and 3 Ta at a mean 3.02 Å", "Voronoi_volume_A3": 12.9}, "guest_off_that_site_A": 1.43, "guest_to_neighbours_A": {"Ni": [2.08, 2.28], "Ta": [2.38, 2.41, 2.5], "Al": [2.85, 2.88, 2.96, 3.25]}, "guest_Voronoi_volume_A3": 14.0, "largest_move_of_the_host_A": 0.57, "guest_Bader_charge_e": -1.12, "segregation_energy_eV": -1.95}}, {"form": "in place of Al, 0.8 Å from the plane", "such_places_per_nm2": 0.66, "r²SCAN": {"site_without_the_guest": {"neighbours": "6 Ni at a mean 2.47 Å, 3 Ta at a mean 2.98 Å and 4 Al at a mean 2.90 Å", "Voronoi_volume_A3": 12.8}, "guest_off_that_site_A": 0.73, "guest_to_neighbours_A": {"Ni": [2.11, 2.14, 2.17], "Ta": [2.45, 2.57, 2.76], "Al": [2.7, 2.98, 3.26, 3.34]}, "guest_Voronoi_volume_A3": 12.0, "largest_move_of_the_host_A": 0.88, "segregation_energy_eV": -1.8}}, {"form": "in place of Al, 0.6 Å from the plane", "such_places_per_nm2": 0.66, "r²SCAN": {"site_without_the_guest": {"neighbours": "6 Ni at a mean 2.49 Å, 3 Ta at a mean 2.93 Å and 4 Al at a mean 2.90 Å", "Voronoi_volume_A3": 13.1}, "guest_off_that_site_A": 0.72, "guest_to_neighbours_A": {"Ni": [2.1, 2.14, 2.19], "Ta": [2.39, 2.53, 2.55], "Al": [2.87, 2.92, 3.36, 3.4]}, "guest_Voronoi_volume_A3": 11.8, "largest_move_of_the_host_A": 0.89, "segregation_energy_eV": -1.71}}, {"form": "in place of Al, 0.6 Å from the plane (the roomiest site)", "such_places_per_nm2": 0.66, "r²SCAN": {"site_without_the_guest": {"neighbours": "6 Ni at a mean 2.53 Å, 4 Al at a mean 2.92 Å and 3 Ta at a mean 2.93 Å", "Voronoi_volume_A3": 13.6}, "guest_off_that_site_A": 0.73, "guest_to_neighbours_A": {"Ni": [2.16, 2.25], "Ta": [2.41, 2.42, 2.65], "Al": [2.81, 2.98, 3.16, 3.17]}, "guest_Voronoi_volume_A3": 14.1, "largest_move_of_the_host_A": 0.44, "guest_Bader_charge_e": -1.06, "segregation_energy_eV": -1.69}}, {"form": "in place of Al, 0.5 Å from the plane", "such_places_per_nm2": 0.66, "r²SCAN": {"site_without_the_guest": {"neighbours": "6 Ni at a mean 2.53 Å, 4 Al at a mean 2.80 Å and 3 Ta at a mean 2.88 Å", "Voronoi_volume_A3": 13.0}, "guest_off_that_site_A": 0.73, "guest_to_neighbours_A": {"Ni": [2.17, 2.27], "Ta": [2.42, 2.44, 2.46], "Al": [2.67, 3.03, 3.11]}, "guest_Voronoi_volume_A3": 13.3, "largest_move_of_the_host_A": 0.39, "guest_Bader_charge_e": -1.14, "segregation_energy_eV": -1.58}}], "lowest_form": {"segregation_energy_eV": {"r²SCAN": -2.09, "PBEsol": -1.88, "RPBE": -1.66}, "agreement": "The methods agree on the sign. In r²SCAN, PBEsol and RPBE the interface binds the guest. They span 0.43 eV, or 21% of the largest."}, "cohesion": {"method": "The cell is parted between its two materials by 13 Å of vacuum, with a dipole correction, and relaxed. The change in the work of separation is the guest's energy on the faces less that in its lowest form at the interface (Rice and Wang's measure), so a positive one strengthens it and a negative one embrittles it. This is ideal brittle parting, with no plasticity, and it matters only as far as the guest gathers there. r²SCAN relaxed 5 forms on the faces, all but one from the potential. The two materials stay joined at the cell's second interface.", "lab_check": "This sort missed its lab check, of the sign of a guest's effect on adhesion. With the guest in the lowest form that counted on either face, r²SCAN (in some cases r²SCAN+rVV10) had the right sign in 12 of 13 cases where it lowers a measured adhesion, and in 6 of 11 where it raises one (3 of 11 before we found values on oxides' faces unsound, and stopped counting them). With the guest kept on the wire's face those were 9 of 13 and 9 of 11. Most of the measurements are loose, and a bare face can be far more reactive than a real one.", "doubts": ["Some of these results are doubtful; see the notes after them."], "with_the_guest_on_the_face_of_the_wire": {"form": "1.4 Å beyond the outermost plane of the face of NiAl, with one Al site left empty 2.8 Å away", "r²SCAN": {"site_without_the_guest": {"neighbours": "6 Ni at a mean 2.52 Å and 4 Al at a mean 2.89 Å"}, "guest_off_that_site_A": 2.83, "guest_to_neighbours_A": {"Ni": [2.21, 2.21], "Al": [2.26]}, "largest_move_of_the_host_A": 0.15, "guest_Bader_charge_e": -1.02, "change_in_work_function_eV": 0.12, "segregation_energy_eV": -2.23}, "change_in_work_of_separation_eV_per_guest": {"r²SCAN": -0.14, "PBEsol": 0.23, "RPBE": -0.52}, "at_this_coverage": {"r²SCAN": {"J_m2": -0.01, "percent_of_the_clean_work": -0.4}}, "agreement": "The methods disagree on the sign. In r²SCAN and RPBE it lowers the work of this parting, which isn't the easiest. In PBEsol it raises the work of this parting, which isn't the easiest. They span 0.75 eV, or 144% of the largest."}, "with_the_guest_on_the_face_of_the_other_material": {"form": "1.8 Å beyond the outermost plane of the face of TaN, with one Al site left empty on the other face", "r²SCAN": {"site_without_the_guest": {"neighbours": "6 Ni at a mean 2.52 Å and 4 Al at a mean 2.89 Å"}, "guest_to_neighbours_A": {"Ta": [2.46, 2.46, 2.48], "N": [3.17]}, "largest_move_of_the_host_A": 0.1, "guest_Bader_charge_e": -1.05, "change_in_work_function_eV": 0.01, "segregation_energy_eV": -4.22}, "change_in_work_of_separation_eV_per_guest": {"r²SCAN": -2.13, "PBEsol": -1.68, "RPBE": -2.47}, "at_this_coverage": {"r²SCAN": {"J_m2": -0.23, "percent_of_the_clean_work": -5.5}}, "agreement": "The methods agree on the sign. In r²SCAN, PBEsol and RPBE it lowers the work of separation of the interface. They span 0.79 eV, or 32% of the largest."}, "notes_on_the_results": {"doubts": ["In r²SCAN, on the faces, the cell without the guest is magnetic, which may be an artefact.", "The clean NiAl parts more easily within itself, so this isn't where the joint would break, and its own atoms may also gain by staying on the other face."]}}, "structure": {"about": "The lowest form at the interface, relaxed in r²SCAN, in Å, from the guest outwards. The interface is normal to z.", "cell": [[-8.591, 8.099, 0.0], [-5.727, -12.149, 0.0], [-0.058, 0.435, 23.472]], "atoms": "S 0.00 0.00 0.00; Ni -1.42 0.04 -1.65; Ni 1.47 -0.09 -1.62; Ni 0.95 -1.99 0.46; Ni -0.96 2.01 0.44; Ni 1.53 1.64 0.44; Ni -1.51 -1.76 0.38; Ta 0.01 -0.03 2.50; Al 0.11 2.09 -1.76; Al -0.02 -2.13 -1.78; Al -2.92 0.38 0.40; Al 2.99 -0.47 0.42; Al 0.05 -0.02 -3.75; Al -2.79 -2.00 -1.73; Al 2.86 1.94 -1.69; Al -2.81 2.07 -1.67; Ta 0.72 2.79 2.65; Al 2.85 -2.12 -1.67; Ta -0.72 -2.86 2.65; Ta -2.25 1.97 2.65; Ta 2.20 -2.05 2.66; Ta 2.87 0.84 2.73; Ta -2.91 -0.91 2.70; Al 0.09 4.18 0.31; Al -0.04 -4.22 0.32; N 0.48 -1.64 4.08; N 1.17 1.18 4.10; N -1.69 0.37 4.07; Ni -1.37 2.01 -3.71; Ni -4.04 -1.86 0.37; Ni 4.08 1.80 0.48; Ni 1.43 -2.05 -3.74; Ni -1.38 -2.02 -3.78; Ni 1.48 2.00 -3.78; Ni -4.24 0.03 -1.64; Ni 4.29 -0.12 -1.62; Ni -1.31 4.07 -1.71; Al -2.83 0.00 -3.70; Al -2.67 3.82 0.36; Ni 1.37 -4.14 -1.70; Al 2.88 -0.05 -3.71; Ni 1.47 4.09 -1.82; Ni -1.38 -4.13 -1.80; Al 2.69 -3.88 0.37; Al 2.66 3.94 0.23; Al -2.63 -3.97 0.25; Ni -4.50 2.23 0.44; Ni 4.59 -2.30 0.43; N -0.98 3.19 4.10; N -2.40 -2.48 4.13; N 3.33 -0.82 4.16; Ta -0.02 -0.03 5.50; Al 0.04 4.05 -3.77; Al 0.03 -4.09 -3.80; Ta -1.48 4.82 2.66; Ta 1.42 -4.86 2.69; Al -5.77 -0.05 0.36; Ta 4.97 -1.22 2.70; Ta 3.63 3.63 2.67; Ta -5.03 1.18 2.69; Al 5.82 -0.03 0.36; Ta -3.69 -3.68 2.67; Ni -1.42 -0.01 -5.77; Ni -4.29 2.01 -3.64; Ni -4.24 -2.05 -3.70; Ni 1.47 -0.02 -5.81; Ni 4.28 2.00 -3.71; Ni 4.31 -2.08 -3.66; Ni -4.17 -4.00 -1.75; N 1.90 4.01 4.11; Ni 4.22 3.98 -1.78; N -0.25 -4.48 4.12; Ni -4.29 4.02 -1.60; Al 0.02 1.99 -5.77; N 2.62 -3.68 4.15; N -3.85 2.39 4.13; N 4.06 2.01 4.15; Al -2.84 4.03 -3.67; N -4.56 -0.45 4.13; Al 0.04 -2.05 -5.82; Al 2.87 -4.09 -3.68; Al -2.80 -4.06 -3.80; Al 5.69 1.94 -1.65; Al -5.67 -1.99 -1.64; Ta 0.69 2.80 5.53; Al 2.88 4.03 -3.82; Ta -2.17 1.99 5.53; Ta -0.73 -2.86 5.53; Ta 2.13 -2.05 5.55; Ta 2.84 0.78 5.56; Ta -2.88 -0.85 5.54; Ta 1.39 5.58 2.60; Ni -1.23 6.19 0.43; Al 0.08 6.13 -1.70; Ta -1.45 -5.64 2.60; Ni 1.35 -6.23 0.44; Al -0.01 -6.18 -1.71; Ta -4.33 4.02 2.67; Ta 5.71 1.61 2.68; Ni 1.57 6.32 0.25; Ni -1.48 -6.35 0.23; Ta -5.73 -1.71 2.66; Al -2.86 2.00 -5.67; Al -2.80 -2.07 -5.75; Al 2.89 -2.03 -5.74; Al -5.71 -0.03 -3.67; Al 2.90 2.00 -5.81; Al 5.73 -0.03 -3.66; Al -2.78 6.04 -1.64; Al 2.84 -6.11 -1.64; Al -2.83 -6.09 -1.79; Ni -4.26 -0.06 -5.71; Ni -1.42 4.01 -5.72; N 1.17 1.18 6.98; N 0.46 -1.65 6.97; N -1.68 0.38 6.97; Ni 4.32 -0.04 -5.75; Ni 1.45 4.01 -5.82; Ni 1.48 -4.08 -5.78; Ni -1.39 6.07 -3.70; Ni -1.37 -4.10 -5.85; N -0.28 6.03 4.11; Ni 1.44 -6.12 -3.72; Ni 1.48 6.08 -3.79; Ni -1.40 -6.11 -3.81; N -3.12 5.23 4.13; N -3.13 -5.31 4.10; Ni 7.12 2.04 0.47; N -5.29 -3.29 4.14; Ta -1.45 4.82 5.55; Ta 3.57 3.62 5.54; Ta 1.42 -4.89 5.56; Ta -3.60 -3.69 5.54; Ta 4.99 -1.24 5.57; Ta -5.03 1.18 5.56; N -0.97 3.21 6.99; N -2.40 -2.47 6.98; N 3.32 -0.85 7.00; Al -0.02 -0.08 -7.84; N 1.90 -6.50 4.14; Ta 1.41 5.63 5.52; Ta -1.45 -5.70 5.52; Ni -1.51 1.95 -7.71; Ta -4.31 4.02 5.56; Ta 5.71 1.60 5.56; Ta -0.83 7.65 2.69; Ta -5.75 -1.65 5.56; Ta 0.76 -7.70 2.67; Ni 1.41 1.97 -7.84; Ni 4.31 -4.06 -5.68; Ni 1.52 -2.02 -7.84; Ni -4.28 -4.08 -5.76; N 1.89 4.02 6.98; Ni -1.43 -2.14 -7.87; N -0.26 -4.49 6.98; Al -2.86 -0.09 -7.80; Ni 4.32 4.05 -5.84; Al -5.70 -2.06 -5.69; Al 5.72 2.01 -5.70; N 4.04 2.00 6.99; N 2.61 -3.68 7.00; N -3.83 2.40 7.00; Al 0.02 6.05 -5.74; Al 0.24 8.33 0.33; N -4.56 -0.44 7.00; Al 2.93 0.04 -7.83; Al -0.24 -8.36 0.29; Ni -1.36 8.10 -1.65; Ta -0.02 -0.02 8.41; Al 0.05 -6.11 -5.81; N -0.94 -7.30 4.11; Ni 1.39 -8.16 -1.66; Al -0.01 3.95 -7.80; Al -2.84 6.05 -5.69; Al 2.90 -6.11 -5.70; Al 0.10 -4.09 -7.85; Al 0.04 8.10 -3.71; Al -2.84 -6.10 -5.83; Ta 0.70 2.81 8.43; Ta -0.74 -2.86 8.42; Ta -2.16 2.00 8.43; Ta -2.88 -0.84 8.41; Ta 2.84 0.78 8.43; Ta 2.12 -2.06 8.43; Al 0.01 -8.15 -3.74; Ni -4.22 -2.11 -7.68; Ni -4.28 2.02 -7.68; Ni 4.38 -2.00 -7.72; Al -2.86 4.03 -7.70; Ni 4.38 2.07 -7.84; Al 2.93 -4.01 -7.77; N -0.26 6.04 6.99; N -3.12 5.23 7.00; Al 2.86 4.02 -7.87; N -3.12 -5.30 6.97; Al -2.87 -4.16 -7.83; N -5.27 -3.27 7.00; N -2.42 8.08 4.16; Ta -0.74 7.66 5.56; Ta 0.70 -7.72 5.55; Al -5.64 -0.01 -7.74; Al 5.77 0.01 -7.76; N 1.89 -6.51 7.00; Ta 3.56 3.61 8.42; Ta -1.45 4.83 8.45; Ta 1.41 -4.90 8.44; Ni -1.40 6.01 -7.69; Ta -3.60 -3.67 8.42; Ta 4.99 -1.26 8.45; Ta -5.03 1.18 8.45; Ni 1.37 6.00 -7.81; Al -0.23 1.79 -9.78; N 0.44 -1.64 9.83; N -1.67 0.39 9.83; Ni -1.43 8.08 -5.70; N 1.19 1.18 9.85; Ni 1.58 -6.07 -7.79; Al 0.08 -2.05 -9.85; Ni 1.47 -8.14 -5.73; Ni 1.37 0.03 -9.97; Ni -1.39 -6.11 -7.88; Ni -1.61 -0.22 -9.96; N -0.97 -7.32 6.98; Ta 1.41 5.64 8.42; Ta -1.45 -5.70 8.42; N 1.19 -9.34 4.13; Ta -4.31 4.01 8.46; Ta 5.71 1.58 8.44; Ta -5.75 -1.65 8.46; Al -3.05 1.93 -9.73; N -2.40 -2.44 9.82; N -0.94 3.22 9.87; N 3.30 -0.86 9.85; Al 2.87 1.96 -9.84; Al 3.09 -1.76 -9.82; Ni -1.52 3.78 -9.71; Al -2.87 -2.46 -9.87; Ni 1.38 3.87 -9.94; Ni 1.62 -3.93 -9.92; Ni -4.16 -0.34 -9.96; N 1.90 4.03 9.84; N -0.26 -4.49 9.85; N 4.03 1.98 9.86; Ni -1.19 -4.29 -9.89; N -3.83 2.39 9.87; N 2.59 -3.69 9.88; N -4.55 -0.43 9.86; Ni 4.57 0.17 -9.88; Ni 1.44 -10.16 -3.65; N -2.41 8.06 7.00; Al -0.03 8.04 -7.75; Al 0.09 -8.06 -7.82; Al -5.74 -2.04 -9.46; Ta -0.03 -0.02 11.30; Ni 4.38 -3.80 -9.75; Ta -0.73 7.66 8.44; Al -0.05 5.85 -9.82; Ta 0.70 -7.73 8.44; Ni 4.18 4.21 -9.92; N -0.25 6.05 9.86; N -3.11 -5.29 9.83; N -3.13 5.22 9.89; Ta -2.86 -0.78 11.25; N -5.25 -3.28 9.88; Al 0.19 -6.25 -9.84; Ta 2.04 -2.07 11.30; Al 5.82 2.36 -9.84; Ta -0.76 -2.85 11.30; Ta -2.10 2.01 11.31; Ta 0.76 2.82 11.31; Ta 2.85 0.72 11.33; N 1.18 -9.35 7.00; Al -2.65 6.10 -9.71; Al 2.98 -5.90 -9.81; Ni -4.77 -4.13 -10.02; Al -3.00 -5.96 -9.86; N 1.88 -6.53 9.88; N -0.99 -7.32 9.85; Ta 3.56 3.61 11.30; Ta 4.91 -1.25 11.32; Ta -3.53 -3.67 11.32; Ta 1.38 -4.91 11.32; Ta -5.02 1.16 11.33; Ta -1.44 4.88 11.37; Ta 1.42 5.67 11.29; Ta 5.69 1.52 11.28; Ta -1.48 -5.69 11.30; Ni 1.40 -10.13 -7.64; Ta -4.33 3.96 11.37; Ta -5.73 -1.65 11.38; Ni 1.94 -8.00 -10.00; N -2.41 8.05 9.85; Ni -1.52 8.27 -9.91; N 1.16 -9.35 9.88; Ta -0.72 7.68 11.32; Ta 0.61 -7.75 11.33"}, "run_times": ["relaxations with the learned potential PET-MAD, which propose the guest's sites, 3 runs (128 to 296 atoms): 72 to 975 s each on 16 vCPUs (Intel Xeon).", "r²SCAN relaxation, 2 runs (128 atoms): 128 to 348 s each on 8 vCPUs (AMD EPYC, Intel Xeon).", "r²SCAN single point, with a search for lower electronic states, in the DFT code, 10 runs (128 to 296 atoms): 36 to 715 s each on one H200.", "r²SCAN single point, with a search for lower electronic states, in the DFT code (128 atoms): 599 s on 16 vCPUs (Intel Xeon).", "PBEsol stresses of the perfect crystal, for its lattice, in the DFT code (2 atoms): 5 s on 16 vCPUs (AMD EPYC).", "PBEsol single point, with a search for lower electronic states, in the DFT code (128 atoms): 82 s on 16 vCPUs (AMD EPYC).", "PBEsol single point, with a search for lower electronic states, in the DFT code, 5 runs (128 to 296 atoms): 19 to 95 s each on one H200.", "RPBE stresses of the perfect crystal, for its lattice, in the DFT code (2 atoms): 7 s on 16 vCPUs (AMD EPYC).", "RPBE single point, with a search for lower electronic states, in the DFT code (128 atoms): 105 s on 16 vCPUs (AMD EPYC).", "RPBE single point, with a search for lower electronic states, in the DFT code, 2 runs (128 to 296 atoms): 23 to 93 s each on one H100.", "r²SCAN relaxation, 10 runs (296 atoms): 656 to 1,544 s each on 16 vCPUs (AMD EPYC).", "r²SCAN relaxation, 7 runs (296 atoms): 22 to 30 s each on one H200.", "RPBE single point, with a search for lower electronic states, in the DFT code, 4 runs (296 atoms): 45 to 208 s each on one H200.", "r²SCAN relaxation (296 atoms): 30 s on one H100.", "r²SCAN single point, with a search for lower electronic states, in the DFT code (296 atoms): 154 s on one H100.", "PBEsol single point, with a search for lower electronic states, in the DFT code (296 atoms): 60 s on one H100."]}